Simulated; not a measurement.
{"title": "Diffusion of Sb through ScAl, by Sc vacancies", "series": ["Guests in ScAl, on the Sc site", "Sb in intermetallic compounds, on a host atom's site"], "method": "Plane-wave PAW DFT in our DFT code, in a neutral periodic cell of the ideal crystal, of fixed size, at 0 K, with no zero-point energy or spin–orbit coupling. The learned potential PET-OMat-S 1.0 proposed starting structures, and gives none of the values. r²SCAN relaxed them with quicker settings: a 2×2×2 k-mesh, a smearing of 0.2 eV, coarser grids, larger cores for a host's late metals, and plane waves that fade out around 390 eV. r²SCAN's energies are single points at those structures, on a 5×5×5 mesh (interpolated from a coarser one) with that cutoff at 390 eV and a search for lower electronic and magnetic states, and are extrapolated from a smearing of 0.1 eV to none. PBEsol, RPBE and optB86b-vdW gave single points on the coarse mesh, with spin only where r²SCAN has moments and with those structures stretched to each one's own lattice, and take r²SCAN's correction for the mesh.", "search": "The potential found 10 forms and tried 54 paths between them. r²SCAN then made 10 relaxations, screened the saddles that could matter by single points, and made 5 climbing-image elastic bands, from bent starts. No saddle's vibrations were calculated. The search allows one vacancy, within 6.1 Å of the guest, and at most one host atom on a wrong site, so it leaves out clusters of vacancies. This is diffusion through the perfect lattice, while in a real film grain boundaries are often much faster.", "definitions": "The migration barrier is the highest saddle of the lowest path found on which the guest can travel without end, over the defect's lowest form. The pair has to travel as a whole, so the vacancy must also get round the guest, or leave it and come back. A binding energy is positive where the two attract. The activation energies are the highest saddle over the lone guest on its site, with and without the cost of making the vacancy, and hold at low temperature while few guests are paired. But where a vacancy costs less than the binding energy, most guests on these sites are paired in equilibrium, so the one with equilibrium vacancies counts from the pair, and equals the migration barrier. Clusters aren't allowed for. A guest that prefers another sort of site has to pay that difference too. A removed host atom goes to a reservoir at either of two limits. Each is where the host meets that pure element (hexagonal close-packed Sc; face-centred cubic Al) or, if that comes first, where the other element's vacancies cost nothing. Each method has its own limits, which are named as in r²SCAN. These are outer bounds, which ignore antisites, the host's other compounds and any that the guest would form. A relaxation volume is by how much the defect would swell a free crystal, and directions are on the conventional cell's three axes.", "known_errors": "Against measurements, the main method's activation energies with equilibrium vacancies, taken at a pure element's chemical potential or midway between the two and not at these records' narrower limits, were 51% off on average (2.25 eV, and at worst 101% too high, for Mo in MoSi₂) for 10 cases in TiC, ZrC, NbC, NiAl, MoSi₂, TiSi₂, CoSi₂ and TiN, and 9 were too high. That misses our mark for the values. The other functionals erred alike. The cell's size and the search's limits explain a part. The rest, which wasn't tested, is probably that real samples are off stoichiometry, and diffuse by clusters of defects or along boundaries. So diffusion in a real film may be many decades faster. The barrier wasn't checked apart from the other terms. In tests, a final mesh 1.6 times as dense moved 9 barriers by 0.01 eV on average (0.4% of their size, and 0.03 eV at most), and 21 vacancies' formation energies by 0.03 eV on average (1.4% of their size, and 0.13 eV at most). Cells of twice the size moved 14 barriers by 0.09 eV on average (3.0% of their size, and 0.39 eV at most), and 12 vacancies' formation energies by 0.07 eV on average (2.3% of their size, and 0.29 eV at most). VASP in our DFT code's place moved 7 barriers by 0.01 eV on average (0.3% of their size, and 0.02 eV at most), and 4 vacancies' formation energies by 0.01 eV on average (0.3% of their size, and 0.02 eV at most). The search can miss a lower path or form. Of 53 routes that a test searched again, twice as hard and with other potentials, 4 ended with a saddle or a resting form over 0.1 eV lower, and 2 with one that much higher, by up to 23% of the barrier. Binding energies are less sure in proportion. The denser mesh moved 7 of them by 0.03 eV on average (9% of their size, and 0.06 eV at most), and the larger cells moved 10 by 0.04 eV (10%, and 0.14 eV at most).", "doubts": ["Some of these results are doubtful; see the notes after them."], "host": {"name": "ScAl", "structure": "CsCl type", "space_group": "Pm-3m (221)", "r²SCAN lattice constants, Å": [3.371, 3.371, 3.371], "r²SCAN bulk modulus, GPa": 81, "supercell": "108 sites, at least 14.3 Å from their images", "formation energy, eV per atom": {"r²SCAN": -0.49, "PBEsol": -0.47, "RPBE": -0.43, "optB86b-vdW": -0.48}, "r²SCAN mean Bader charges, e": {"Sc": 1.28, "Al": -1.28}, "r²SCAN chemical potentials, in eV from the pure elements'": {"Sc-rich": {"Sc": 0.0, "Al": -0.98}, "Al-rich": {"Sc": -0.98, "Al": 0.0}}}, "values": {"migration barrier, eV": {"r²SCAN": 1.5, "PBEsol": 1.52, "RPBE": 1.27, "optB86b-vdW": 1.39}, "vacancy's formation energy, eV": {"against pure Sc": {"r²SCAN": 1.25, "PBEsol": 1.28, "RPBE": 1.04, "optB86b-vdW": 1.15}, "Sc-rich": {"r²SCAN": 1.25, "PBEsol": 1.28, "RPBE": 1.04, "optB86b-vdW": 1.15}, "Al-rich": {"r²SCAN": 0.26, "PBEsol": 0.35, "RPBE": 0.17, "optB86b-vdW": 0.2}}, "activation energy with equilibrium vacancies, eV": {"Sc-rich": {"PBEsol": 1.92, "RPBE": 1.55, "optB86b-vdW": 1.69}, "Al-rich": {"r²SCAN": 1.5, "PBEsol": 1.52, "RPBE": 1.27, "optB86b-vdW": 1.39}}, "r²SCAN binding energy of a pair 5.84 Å apart, partly with the quicker settings, eV": 0.42, "the path's highest hop that moves the guest": {"in which": "an atom of Al moves 2.53 Å and the guest moves 2.43 Å", "its top over the lowest pair, eV": {"r²SCAN": 1.31, "PBEsol": 1.26, "RPBE": 1.04, "optB86b-vdW": 1.19}}, "directions": "That barrier is for travel in all three dimensions."}, "rates": {"about": "Each is log₁₀ of a rate in s⁻¹, as ν exp(−E/kT) with that functional's energy. ν is 3.4 THz, the frequency in a sine-shaped well of the limiting hop's r²SCAN height, length and mass. That leaves out the entropy and the number of equivalent hops, which can add two or more decades, and an error of 0.1 eV is 0.75 decades at 400 °C.", "one pair's passages over the highest saddle": {"100 °C": {"r²SCAN": -7.7, "PBEsol": -7.9, "RPBE": -4.7, "optB86b-vdW": -6.3}, "400 °C": {"r²SCAN": 1.3, "PBEsol": 1.2, "RPBE": 3.0, "optB86b-vdW": 2.1}, "800 °C": {"r²SCAN": 5.5, "PBEsol": 5.4, "RPBE": 6.6, "optB86b-vdW": 6.0}}}, "the lowest form, in r²SCAN": {"form": "The guest lies off the sites, 0.73 Å from the nearest. Empty or shared sites: Al (0.7 Å from the guest), Sc (2.2 Å from the guest). An atom of Al (3.6 Å from the guest) stands on a site of Sc.", "guest's nearest atoms' distances, Å": {"Al": [2.91, 2.91, 2.91, 3.65], "Sc": [2.91, 2.91, 2.91, 3.0, 3.0, 3.0]}, "guest's Bader charge, e": -1.85, "guest's Bader volume, Å³": 33.6, "guest's moment, μB": 0.0, "relaxation volume, Å³": -9.6, "atoms around the guest (x y z from it, Å)": "Al 2.89 0.23 0.23; Al -0.23 -2.89 0.23; Al -0.23 0.23 -2.89; Sc 1.29 -1.29 2.26; Sc 1.29 2.27 -1.29; Sc -2.27 -1.29 -1.29; Sc 1.03 1.99 2.00; Sc -1.99 -1.03 2.00; Sc -1.99 1.99 -1.03"}, "the highest saddle, in r²SCAN": {"on a hop in which": "an atom of Sc moves 3.56 Å", "that atom's nearest atoms' distances, Å": {"Al": [2.67, 2.72, 2.74], "Sb": [2.75]}, "guest's nearest atoms' distances, Å": {"Sc": [2.75, 2.86, 2.88, 2.91, 2.91, 3.0], "Al": [3.06, 3.11, 3.24, 3.3, 3.32]}, "guest's Bader charge, e": -1.73, "guest's Bader volume, Å³": 32.4, "guest's moment, μB": 0.0, "relaxation volume, Å³": 1.1, "atoms around the guest (x y z from it, Å)": "Sc -1.93 -0.02 -1.96; Sc 1.54 -1.82 1.59; Sc 1.53 1.87 1.57; Sc 1.60 -1.57 -1.86; Sc -1.88 1.52 1.62; Sc 1.61 1.69 -1.88; Al -0.42 -3.01 -0.34; Al -2.00 -1.64 1.71; Al -0.40 3.19 -0.37; Al 3.30 0.06 -0.04; Al -0.02 0.01 3.32"}, "path": {"about": "Energies here are r²SCAN's with the quicker settings, over form A, which is the lowest with the final ones. These hops can be repeated without end, and each round advances the guest by 1.95 Å along [1 -1 1] on average.", "forms": {"A": {"energy, eV": 0.0, "form": "The guest lies off the sites, 0.73 Å from the nearest. Empty or shared sites: Al (0.7 Å from the guest), Sc (2.2 Å from the guest). An atom of Al (3.6 Å from the guest) stands on a site of Sc."}, "B": {"energy, eV": 0.26, "form": "The guest is on a site of Al, 0.5 Å from its centre. Empty or shared site: Sc (2.5 Å from the guest). An atom of Al (3.4 Å from the guest) stands on a site of Sc."}, "C": {"energy, eV": 0.8, "form": "The guest is on a site of Sc, 0.08 Å from its centre. Empty site: Sc (4.7 Å from the guest)."}, "D": {"energy, eV": 0.04, "form": "The guest is on a site of Al, 0.42 Å from its centre. Empty or shared site: Sc (2.5 Å from the guest). An atom of Al (3.0 Å from the guest) stands on a site of Sc."}}, "hops": [{"from": "A", "to": "B", "in which": "an atom of Sc moves 3.76 Å", "top, eV": 1.32}, {"from": "B", "to": "C", "in which": "an atom of Al moves 2.53 Å and the guest moves 2.43 Å", "top, eV": 1.31}, {"from": "C", "to": "B", "in which": "an atom of Al moves 2.53 Å and the guest moves 2.43 Å", "top, eV": 1.31}, {"from": "B", "to": "D", "in which": "an atom of Sc moves 3.56 Å", "top, eV": 1.43}, {"from": "D", "to": "D", "in which": "an atom of Al moves 2.54 Å and an atom of Al moves 2.54 Å", "top, eV": 1.45}, {"from": "D", "to": "B", "in which": "an atom of Sc moves 3.56 Å", "top, eV": 1.43}, {"from": "B", "to": "A", "in which": "an atom of Sc moves 3.76 Å", "top, eV": 1.32}]}, "notes_on_the_results": {"doubts": ["With the highest saddle the whole cell distorts (its far half by 0.17 Å), so that energy may depend much on the cell's size.", "In r²SCAN the guest and a vacancy on the Sc sites still attract by 0.42 eV when 5.84 Å apart. If that comes from the cell's size, that site's solution, binding and activation energies are off by up to as much.", "A host atom's hop limits the path, and atoms can take wrong sites well under its top. Cycles with two host atoms on wrong sites weren't tried, so the barrier is an upper bound.", "The host's atoms are arranged otherwise in the lowest pair than round the lone vacancy. The other methods take r²SCAN's choice for each, which may itself make their binding energies differ."]}, "run_times": ["r²SCAN relaxation of the perfect supercell, in our DFT code (108 atoms): 83 s on 16 vCPUs (AMD EPYC).", "r²SCAN single points at the full cutoff, on the fine mesh with a search for lower electronic states, and on the coarse mesh, in our DFT code, 10 runs (107 to 108 atoms): 26 to 41 s each on one H100.", "single points in PBEsol, RPBE, optB86b-vdW, in our DFT code, 4 runs (107 to 108 atoms): 11 to 30 s each on one H100.", "relaxations of a reference crystal or molecule in each functional, in our DFT code, 8 runs (1 to 6 atoms): 5 to 56 s each on 8 vCPUs (AMD EPYC, Intel Xeon).", "a search for forms and paths with the learned potential PET-OMat-S 1.0, which only proposes structures (107 atoms): 338 s on 8 vCPUs (Intel Xeon).", "a stretch of the search for the lowest path, which is many r²SCAN relaxations and elastic bands, in our DFT code (107 atoms): 134 s on one H100.", "a search for single sites' forms with the learned potential PET-OMat-S 1.0, which only proposes structures, 2 runs (107 to 108 atoms): 45 to 115 s each on 4 vCPUs (AMD EPYC, Intel Xeon).", "r²SCAN relaxations of one site, in our DFT code, 2 runs (107 to 108 atoms): 119 to 159 s each on 8 vCPUs (AMD EPYC, AMD EPYC 9755)."]}